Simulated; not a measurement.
{"formula": "Rb2BaNp2O7", "space_group": "I4/mmm", "property": "magnetic ordering temperature, exchange couplings and magnons", "method": {"name": "r²SCAN+U (U = 1 eV on Np) fit to collinear orders' energies, with a classical Monte Carlo", "program": "The DFT code and UppASD 6.0.2", "known_error": "Our tests had too few crystals with such spins to give its error."}, "notes": ["The couplings are from the energies of collinear orders, with the relaxed crystal held. 13 runs were made, in cells of up to 24 atoms. The k-meshes have 24 to 49 points. The order's distortion, which is averaged out of the structure, is left out of these runs too. It lowers the calculated order, so the model can understate that order's stability and its ordering temperature.", "The Curie–Weiss temperature is much rougher than an ordering temperature, and can have the wrong sign where couplings compete.", "With the same couplings, quantum spins S would have mean-field and Curie–Weiss temperatures (S + 1)/S times as large as these classical ones.", "With a U the couplings and magnons may still be too strong. Classical spins order too low, which can hide that in the temperature.", "The remaining notes are on the crystal's structure and ground state.", "The ground state's moments on neptunium are the spins alone, without the orbital moments that spin–orbit coupling brings. The real moments on neptunium, and their order, may be quite different, or they may vanish.", "With spin–orbit coupling a gap in r²SCAN+U is usually too narrow, so it needn't be nearer the real one than the gap without.", "r²SCAN+U can choose the wrong magnetic order, or give one to a crystal that really has none."], "caution": "Some of these results are doubtful; see the notes after them.", "structure": {"cell": {"a": 4.392, "c": 22.499}, "sites": [["Rb", "4e", 0, 0, 0.1904], ["Ba", "2a", 0, 0, 0], ["Np", "4e", 0, 0, 0.4042], ["O", "2b", 0, 0, 0.5], ["O", "4e", 0, 0, 0.3173], ["O", "8g", 0, 0.5, 0.0869]], "relaxed_in": "r²SCAN+U (U = 1 eV on Np)", "starting_structure": "a calculated one from the Alexandria database"}, "values": {"neel_temperature_K": null}, "ground_state": {"method": "r²SCAN+U", "program": "dft", "energy_above_hull_meV_per_atom": 12, "magnetic_order": "antiferromagnetic"}, "notes_on_the_results": {"notes": ["Because of the f moments of Np, none of the figures below is given as a value.", "They are fitted to E = −Σ J e·e over pairs of unit vectors, so a positive J favours parallel spins. There are 6 couplings, out to 7.6 Å, which take in those of longer bonds. The fit misses the energies by 0.00 meV per spin, where those energies span 19 meV per spin. The spins are Np 2.0 μB, by the orders' net moments. Spin–orbit coupling is left out, and the functional describes the f moments of Np badly, so what follows may be far from the truth.", "The chief couplings in meV, each with the first atom's number of such neighbours and how their spins lie: Np–Np −13.5 (1 at 4.31 Å, opposed), +1.4 (4 at 4.39 Å, parallel), +0.21 (4 at 6.16 Å, opposed), +0.03 (4 at 6.21 Å, parallel), +0.02 (4 at 7.56 Å, opposed), +0.01 (4 at 7.60 Å, parallel).", "All of one atom's couplings add up to: Np +18.4 meV. In such a sum each counts as positive where it favours this order. In the model, parallel spins lie 13 meV per spin above this order, with the structure held.", "In the model this order is stable against every small turn, so no spiral, canting or other order lies lower.", "In a classical Monte Carlo (UppASD) it orders at 17 K, against 71 K in mean field. In one direction its order has next to no stiffness, since its layers or chains are hardly coupled or since couplings cancel, and a lone layer or chain of such spins never quite orders. So the Monte Carlo's figure is only an estimate: the temperature at which the order spreads across the finite sample that was simulated, or across one of its layers. Whether and where the real crystal orders would depend on its anisotropy and on quantum fluctuations, which are left out. The Curie–Weiss temperature is −27 K for these classical spins.", "Magnons, by UppASD's linear spin-wave theory without anisotropy: their band is 19 meV wide, and long waves travel at 3.7 km/s in the fastest direction and 1.1 in the slowest.", "The remaining notes are on the crystal's structure and ground state.", "An order of the f orbitals strains the crystal by up to 0.2% and shifts atoms by up to 0.05 Å, which is averaged out in the structure that is given."]}, "run_times": {"this_property": ["r²SCAN+U single point, 9 runs (spin-polarised): from 1.7 min (12 atoms, 49 k-points) to 4.2 min (24 atoms, 24 k-points) on 4 vCPUs, summing to 26 min.", "r²SCAN+U single point, 4 runs (24 atoms, 36 k-points, spin-polarised): 1.8 to 3.4 min each on 16 vCPUs (Intel Xeon), summing to 10 min.", "UppASD, classical Heisenberg Monte Carlo temperature scan with the model's ground state and spin waves (4 spins and 42 couplings per cell, supercells of some thousands of spins): 37 s on 16 vCPUs (Intel Xeon).", "Together these used 4.6 vCPU-hours."]}}